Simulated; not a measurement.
{"formula": "Ca2ScGaO", "space_group": "P4/mmm", "property": "orbital make-up of the electronic states", "method": {"name": "r²SCAN, with Löwdin's projections of the states", "program": "our DFT code", "known_error": "In our tests on 61 crystals, our DFT code and VASP agreed within 0.05 eV on a centre and 1 point on a share nine times in ten, but another choice of orbitals often changes a share by 10 to 60% of itself, and typically moves a centre by 0.1 eV, or by 0.3 for an early metal's d and 0.7 for a metal's p."}, "notes": ["Our DFT code projects the states on free atoms' orbitals, made orthogonal by Löwdin's method, and our own script averages over energy, so counts and shares are approximate.", "A shell's centre is the mean energy of the middle 80% of its filled states, over all its element's atoms, and its marks are the means around their 10% and 90% points. Its count includes its share of the bonds, so a formally empty shell has one too.", "What a shell has below the lowest energy that is counted, as in the 2s bands of N, O and F, is left out, so its count can be short.", "Energies are from the Fermi level, and states are counted down to −12 eV, or −17 for Ga 4s. A shell may have gaps between its marks, so its centre is a mean and needn't be a level. Weight in a distant band can pull a mark far out, and the centre too.", "Densities of states are of both spins, and are converged to about 5%, except beside narrow peaks and in dips. Those at the Fermi level are averaged over about 0.1 eV, so beside a steep edge they take in its tail.", "The rest of the states lies in shells that aren't named, such as most elements' outer s, or in no orbital, as between the atoms. Most metals' empty p shells aren't projected on, so their neighbours' counts and shares take in part of that weight.", "The empty d shell of Ca is projected on for the shares, and not for the counts.", "The d shells of Ca and Sc are wide enough to take in part of the neighbours' states, so their weight in the filled states and at the Fermi level can be too high."], "caution": "The crystal's structure or ground state is in some doubt; see the notes after the results.", "structure": {"cell": {"a": 4.669, "c": 4.493}, "sites": [["Ca", "2e", 0, 0.5, 0.5], ["Sc", "1a", 0, 0, 0], ["Ga", "1c", 0.5, 0.5, 0], ["O", "1b", 0, 0, 0.5]], "relaxed_in": "r²SCAN", "starting_structure": "a calculated one from the Alexandria database"}, "values": {"filled_shells": {"Sc 3d": {"electrons_per_atom": 1.7, "centre_eV": -1.98, "lower_mark_eV": -6.0, "upper_mark_eV": -0.3}, "Ga 4s": {"electrons_per_atom": 1.5, "centre_eV": -5.86, "lower_mark_eV": -6.7, "upper_mark_eV": -4.7}, "Ga 4p": {"electrons_per_atom": 3.5, "centre_eV": -1.27, "lower_mark_eV": -2.3, "upper_mark_eV": -0.4}, "O 2p": {"electrons_per_atom": 5.2, "centre_eV": -5.78, "lower_mark_eV": -6.6, "upper_mark_eV": -5.2}}, "states_at_the_fermi_level_per_eV_per_atom": 0.15, "mean_states_per_eV_per_atom_in_ranges_from_the_fermi_level": {"−1.5 to 0 eV": 0.52, "−0.3 to 0 eV": 0.32, "0 to 0.3 eV": 0.21, "0 to 1.5 eV": 0.73}, "shares_at_the_fermi_level_percent": {"Sc 3d": 46, "Ca 3d": 35, "Ga 4p": 15, "the rest": 3}, "states_at_the_fermi_level_per_eV_per_atom_of_its_element": {"Ca 3d": 0.13, "Sc 3d": 0.34, "Ga 4s": 0.003, "Ga 4p": 0.11, "O 2p": 0.001}}, "ground_state": {"method": "r²SCAN", "program": "our DFT code", "energy_above_hull_meV_per_atom": 81, "magnetic_order": "none"}, "notes_on_the_results": {"notes": ["Within 1.5 eV of the Fermi level the density of states, per eV and atom and averaged over about 0.1 eV, is highest (1.52) at the upper end of that range. Within 1.5 eV of the Fermi level it is lowest (0.13) at +0.05 eV.", "The remaining notes are on the crystal's structure and ground state.", "The ground state's bands, in r²SCAN, touch or overlap only slightly, and that functional can close a real gap."]}, "run_times": {"this_property": ["Our DFT code, r²SCAN single point with density of states, 2 runs (5 atoms, 8×8×8 k-mesh, 2,940-point k-mesh for the density of states): 50 to 52 s each on 4 vCPUs (Intel Xeon).", "Of these, the runs added for the analysis of the shells (methods run: r²SCAN) used 3.3 vCPU-minutes.", "Of these, the runs added for the analysis of the Fermi level (methods run: r²SCAN) used 3.5 vCPU-minutes.", "A calculation may also rest on runs that weren't added for it."]}}